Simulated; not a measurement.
{"material": "amorphous Si₄₅Y₃₅B₂₀ oxide", "nominal_atomic_percent": {"B": 7.34, "O": 63.3, "Si": 16.51, "Y": 12.84}, "how_its_cells_were_made": "The learned potential PET-MAD-S 1.6 cooled 6 melts of about 99 atoms (starting temperature 4100 to 4400 K) at 110 to 120 K/ps, with its pressure corrected to DFT's, to 45% of their starting temperature, and then to 300 K in a few ps. VASP, in r²SCAN+rVV10 without spin, then relaxed each glass's atoms and volume at 0 K. Springs kept the hot anions from pairing. So fast a quench leaves more disorder than a real glass has, and the composition may really crystallise or unmix.", "cell": "Number 2 of 6. One cell's values scatter about the glass's.", "atoms_in_the_cell": {"B": 7, "O": 62, "Si": 16, "Y": 13}, "structure": {"method": "A learned potential's quench, last relaxed in r²SCAN+rVV10 by our DFT code.", "cubic_cell_side_angstrom": 10.655, "positions_angstrom": {"B": [[8.29, 10.48, 2.03], [3.9, 5.27, 1.8], [9.29, 5.69, 1.54], [8.77, 10.01, 8.78], [6.06, 6.81, 8.23], [9.3, 4.32, 7.32], [7.21, 2.21, 9.25]], "O": [[4.28, 1.1, 3.63], [5.68, 8.08, 8.21], [0.54, 0.75, 6.25], [1.07, 4.44, 4.05], [6.64, 7.93, 3.08], [2.39, 10.43, 0.02], [7.45, 10.15, 9.0], [9.38, 8.98, 8.12], [3.19, 2.23, 10.19], [5.93, 2.2, 2.05], [2.28, 0.7, 8.2], [3.26, 9.41, 6.54], [1.17, 5.55, 10.26], [7.13, 1.81, 10.52], [6.59, 0.26, 3.93], [7.34, 6.44, 8.71], [9.88, 2.47, 0.26], [3.04, 6.45, 8.61], [9.16, 10.54, 4.82], [0.3, 8.35, 5.97], [5.17, 3.53, 4.64], [5.35, 8.49, 5.38], [4.62, 10.46, 1.65], [5.32, 5.75, 7.64], [0.56, 6.6, 7.81], [8.43, 2.33, 8.56], [4.62, 0.15, 9.23], [7.12, 4.43, 10.54], [5.96, 6.01, 4.69], [0.54, 2.6, 8.91], [4.61, 1.67, 6.29], [3.38, 6.81, 5.97], [8.16, 4.49, 6.56], [9.74, 4.53, 2.04], [8.07, 2.3, 4.91], [2.58, 2.5, 4.83], [6.98, 10.45, 1.58], [1.48, 8.19, 9.65], [9.76, 6.18, 5.18], [8.93, 0.92, 2.34], [8.88, 6.73, 2.4], [9.14, 5.97, 0.19], [3.45, 4.49, 0.82], [3.27, 6.34, 2.36], [8.82, 9.18, 2.21], [7.85, 7.93, 5.43], [1.85, 2.39, 2.27], [7.1, 0.58, 6.44], [9.25, 4.84, 8.62], [5.14, 4.92, 2.32], [6.06, 2.66, 8.64], [7.43, 4.3, 3.32], [4.03, 8.23, 10.6], [9.81, 0.28, 9.2], [1.09, 7.11, 3.61], [2.9, 4.49, 6.88], [3.24, 8.53, 3.91], [7.14, 7.77, 0.51], [0.04, 2.16, 4.18], [10.47, 3.95, 6.67], [2.02, 8.61, 1.65], [0.87, 10.32, 3.75]], "Si": [[3.72, 5.81, 7.31], [9.81, 1.9, 9.41], [5.94, 4.7, 3.7], [2.39, 7.57, 2.86], [3.16, 0.75, 9.53], [6.51, 7.56, 4.65], [8.12, 5.37, 9.74], [3.72, 8.35, 5.46], [7.78, 7.89, 1.92], [2.58, 8.76, 0.08], [0.0, 0.59, 4.73], [4.2, 2.17, 4.83], [7.74, 0.73, 4.96], [5.73, 0.64, 2.53], [1.49, 6.58, 9.13], [1.43, 2.94, 3.72]], "Y": [[5.2, 3.15, 0.15], [1.32, 3.55, 0.27], [0.91, 9.6, 7.57], [2.58, 0.19, 2.4], [5.42, 10.14, 7.28], [1.66, 2.54, 7.09], [1.16, 6.0, 5.66], [9.93, 8.25, 4.12], [9.33, 4.18, 4.48], [8.16, 2.81, 1.58], [5.88, 9.4, 10.53], [9.08, 7.11, 7.12], [6.62, 2.88, 6.58]]}}, "density": {"method": "The volume that VASP's r²SCAN+rVV10 gave after the learned potential's quench.", "known_error": "It was 4% from the measured density (root mean square) in 45 oxide glasses and dense films.", "g_per_cm3": 3.67}, "thermal_conductivity": {"method": "Calculated by the harmonic theory of Allen and Feldman, in r²SCAN+rVV10 without spin, by our plane-wave PAW DFT code. That relaxed the cell's atoms again at its volume, to 0.003 eV/Å, and found its force constants by perturbation theory, at 500 eV and Γ. They were interpolated to 4×4×4 wavevectors, with the long-ranged forces of the Born charges. A mode's diffusivity sums its couplings to the others by the heat flux, and we gave that sum's delta function a Gaussian's standard deviation of 1.4 meV, which is four spacings of the lower half of the modes. The modes have Bose–Einstein statistics, and the structure is frozen at every temperature. Anharmonicity, the long free paths of sound waves, any electrons' heat and a film's interfaces are left out.", "known_error": "It usually reads low, and it failed its check on films. For about 55 bulk oxide glasses at room temperature, it gave a median 0.8 of the measured value, and 0.65 to 1.1 for eight in ten. About a quarter of those were measured as diffusivities, which we multiplied by our own heat capacities. For 19 oxide and nitride films the median was 0.8 too, but that range was 0.5 to 1.6, and it predicted the changes between one laboratory's films no better than assuming none. In–Zn and In–Ga–Zn oxides read 0.45 to 0.75, and no oxide of Hf or Zr could be checked. Other temperatures are nearly unchecked, and the cold values can be much lower still, as Si₃N₄'s was at 100 K.", "at_300_k_w_per_m_k": 0.74, "along_x_y_and_z_at_300_k_w_per_m_k": [0.783, 0.698, 0.74], "by_temperature_w_per_m_k": {"100 K": 0.397, "150 K": 0.537, "200 K": 0.63, "250 K": 0.694, "300 K": 0.74, "400 K": 0.802, "500 K": 0.84, "600 K": 0.865}}, "dielectric_response": {"method": "Perturbation theory in r²SCAN+rVV10 by our DFT code, on a shifted 2×2×2 mesh, with the ions' part from the harmonic modes at Γ. One soft mode can dominate that part in a cell.", "known_error": "These weren't themselves checked against measurements. In 356 oxide cells both constants were a median 2% above those of a method in VASP, whose static constant erred by about 25% against measured oxides. That one was 1.6 to 1.8 times too high for five of nine films with much La or Zr, and only 0.4 to 0.6 of the four highest measured constants, those of Nb₂O₅, SrTa₂O₆, LaLuO₃ and a bismuth borate.", "electronic_dielectric_constant": 2.97, "static_dielectric_constant": 9.38, "mean_born_charges_e": {"B": 2.25, "O": -1.88, "Si": 3.3, "Y": 3.7}}, "run_times": ["r²SCAN+rVV10 relaxation, perturbation theory with a field and Allen–Feldman sums in our DFT code (98 atoms): 363 s on 16 vCPUs (AMD EPYC)."]}